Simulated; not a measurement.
{"formula": "CsRb2Bi2Br9", "space_group": "P-3m1", "property": "relaxed structure and formation energy", "method": {"name": "r²SCAN+rVV10", "program": "dft"}, "notes": ["A learned potential took the relaxation's first steps, and DFT finished it. No distortion of lower symmetry was looked for, except any that an order of spins or orbitals brings, so the crystal may be unstable against one.", "The values with spin–orbit coupling rest on a further run, with no atom moved. All the others leave it out. In our tests on four compounds of Pb, formation energies lay 0.12 eV per atom below measured enthalpies on average without the coupling, and 0.03 below with it.", "The hull is built from a list of measured and predicted phases of these elements, in the same method. Most of those were relaxed by a learned potential and then loosely by DFT, which in a few left the potential's cell as it was.", "Without spin–orbit coupling, which lowers free atoms of Tl, Pb, Bi and Po, the cohesive energy is too high.", "A label such as Br1 counts that element's sites, in the structure's order.", "The formation energy is relative to bcc Cs, bcc Rb, rhombohedral Bi and solid Br₂.", "Our list of phases has no other structure of this formula, so none was compared.", "Without spin–orbit coupling, the gap in r²SCAN+rVV10 of a compound of Pb, Bi or Po can be far wider than the real one, as it is in PbTe and Bi₂Te₃.", "With spin–orbit coupling a gap in r²SCAN+rVV10 is usually too narrow, so it needn't be nearer the real one than the gap without."], "values": {"formation_energy_eV_per_atom": -1.372, "energy_above_hull_meV_per_atom": 18, "cohesive_energy_eV_per_atom": 2.86, "band_gap_eV": 2.74, "gap_is_direct": false, "least_direct_gap_eV": 2.75, "density_g_per_cm3": 4.6, "volume_Å3_per_atom": 37.17, "magnetic_order": "none", "formation_energy_with_spin_orbit_eV_per_atom": -1.32, "band_gap_with_spin_orbit_eV": 1.87, "least_direct_gap_with_spin_orbit_eV": 2.04, "dimensions_of_bonding": 3, "is_polar": false, "nearest_neighbours_Å": {"Bi–Br": 2.73, "Rb–Br": 3.82, "Cs–Br": 3.93}, "neighbours": {"Cs": "12 Br (6 at 3.93 and 6 at 4.02 Å) [CsBr₁₂ cuboctahedron]", "Rb": "12 Br (3 at 3.82, 6 at 3.93 and 3 at 4.04 Å) [RbBr₁₂ cuboctahedron]", "Bi": "6 Br (3 at 2.73 and 3 at 2.95 Å) [BiBr₆ octahedron, angles 83 to 94°]", "Br1": "2 Bi at 2.95 Å (180° apart), 2 Cs at 3.93 Å and 2 Rb at 4.04 Å", "Br2": "1 Bi at 2.73 Å, 3 Rb (1 at 3.82 and 2 at 3.93 Å) and 1 Cs at 4.02 Å"}, "lowest_mixture_of_other_formulas": [{"formula": "Rb3Bi2Br9", "space_group": "P2_1/c", "share_of_atoms": 0.667, "formation_energy_eV_per_atom": -1.372, "structure_is_from": "the Materials Project"}, {"formula": "Cs3Bi2Br9", "space_group": "P6_3/mmc", "share_of_atoms": 0.333, "formation_energy_eV_per_atom": -1.427, "structure_is_by_analogy": true}], "energy_above_that_mixture_meV_per_atom": 18}, "structure": {"cell": {"a": 7.851, "c": 9.748}, "sites": [["Cs", "1a", 0, 0, 0], ["Rb", "2d", "1/3", "2/3", 0.3436], ["Bi", "2d", "1/3", "2/3", 0.806], ["Br", "3e", 0.5, 0, 0], ["Br", "6i", 0.1637, 0.8363, 0.6562]], "relaxed_in": "r²SCAN+rVV10", "before_relaxation": {"source": "a calculated one, made by putting other elements into a structure from the Materials Project or the Crystallography Open Database and relaxing it with the learned potential PET-OMat", "space_group": "P321", "cell": {"a": 8.12, "c": 10.03}, "sites": [["Cs", "1a", 0, 0, 0], ["Rb", "2d", "1/3", "2/3", 0.3511], ["Bi", "2d", "1/3", "2/3", 0.8132], ["Br", "3e", 0.4844, 0, 0], ["Br", "6g", 0.1606, 0.8211, 0.6613]]}}, "notes_on_the_results": {"notes": ["The crystal's relaxation began in space group P321 with 14 atoms in the primitive cell, and ended within 0.03 Å of the higher symmetry of space group P-3m1.", "Through its 6 Br, Bi shares corners with 3 Bi (Bi–Br–Bi 180°). That count leaves out Cs and Rb.", "The Cs₃Bi₂Br₉ in the mixture lies 4 meV per atom below a measured form, which is in space group P-3m1 (COD 2106376).", "No moments survive from a start with parallel spins.", "The band gap is indirect, from a point near k = (0.09, 0.09, 0) to Γ. At their nearest, the two edges' k-points lie 0.14 Å⁻¹ apart. The least direct gap lies at Γ. Here k is in the reciprocal axes of the conventional cell."], "on_the_method": {"known_error": "On compounds with a large volume per atom in our tests, it missed measured formation enthalpies by 0.06 eV per atom and volumes by 1.7% on average. Its competing phases and elements may have used any of our builds. Put on one zero, their energies agreed within 0.13 meV per atom in nine of ten, but about one magnetic run in fifty ended in another state."}}, "run_times": {"relaxation_and_ground_state": ["The learned potential PET-MAD, first guess at the structure, which DFT may not use (14 atoms): 12 s on 4 vCPUs (AMD EPYC).", "r²SCAN+rVV10 single point, 2 runs (14 atoms, 18 k-points): 14 s and 34 s (spin-polarised) on 4 vCPUs (Intel Xeon).", "r²SCAN+rVV10 relaxation (14 atoms, 18 k-points, 10 steps): 58 s on 4 vCPUs (Intel Xeon).", "r²SCAN+rVV10 relaxation (14 atoms, 100 k-points, 2 steps): 8 s on 16 vCPUs (Intel Xeon).", "r²SCAN+rVV10 single point with band energies (14 atoms, 18 k-points, bands at 45 k-points): 9 s on 16 vCPUs (AMD EPYC).", "r²SCAN+rVV10 single point with band energies (14 atoms, 18 k-points, bands at 15 k-points): 25 s on 4 vCPUs (Intel Xeon).", "r²SCAN+rVV10+SOC single point with band energies, 2 runs (14 atoms, 18 k-points): 18 s (with a search for the band edges over many further k-points) and 21 s (bands at 11 k-points) on 16 vCPUs (Intel Xeon).", "Together these used 24 vCPU-minutes."]}}